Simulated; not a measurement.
{"formula": "Sr2MgP2", "space_group": "Ibam", "property": "relaxed structure and formation energy", "method": {"name": "r²SCAN+rVV10", "program": "dft", "known_error": "On compounds with a large volume per atom in our tests, it missed measured formation enthalpies by 0.06 eV per atom and volumes by 1.7% on average. Its competing phases and elements may have used one too. Put on one zero, their energies agreed within 0.13 meV per atom in nine of ten, but about one magnetic run in fifty ended in another state."}, "notes": ["A learned potential took the relaxation's first steps, and DFT finished it. No distortion of lower symmetry was looked for, except any that an order of spins or orbitals brings, so the crystal may be unstable against one.", "The hull is built from a list of measured and predicted phases of these elements, in the same method. Most of those were relaxed by a learned potential and then loosely by DFT, which in a few left the potential's cell as it was.", "The gap in r²SCAN+rVV10 is typically 20 to 30% too narrow, by our tests."], "structure": {"cell": {"a": 6.847, "b": 12.325, "c": 6.242}, "sites": [["Sr", "8j", 0.1688, 0.3562, 0], ["Mg", "4a", 0, 0, 0.25], ["P", "8j", 0.2223, 0.1111, 0]], "relaxed_in": "r²SCAN+rVV10", "before_relaxation": {"source": "a calculated one from the Alexandria database", "space_group": "Ibam", "cell": {"a": 6.963, "b": 12.315, "c": 6.268}, "sites": [["Sr", "8j", 0.1662, 0.3566, 0], ["Mg", "4a", 0, 0, 0.25], ["P", "8j", 0.2243, 0.1108, 0]]}}, "values": {"formation_energy_eV_per_atom": -1.214, "energy_above_hull_meV_per_atom": 25, "cohesive_energy_eV_per_atom": 3.77, "band_gap_eV": 1.57, "gap_is_direct": true, "least_direct_gap_eV": 1.57, "density_g_per_cm3": 3.3, "volume_Å3_per_atom": 26.34, "magnetic_order": "none", "dimensions_of_bonding": 3, "is_polar": false, "nearest_neighbours_Å": {"Mg–P": 2.57, "Sr–P": 3.04}, "neighbours": {"Sr": "5 P (1 at 3.04, 1 at 3.08 and 3 at 3.23 Å) [SrP₅ square pyramid; 1 more P at 3.81 Å]", "Mg": "4 P at 2.57 Å [MgP₄ tetrahedron, angles 105 to 116°]", "P": "2 Mg at 2.57 Å (75° apart) and 5 Sr (1 at 3.04, 1 at 3.08 and 3 at 3.23 Å)"}, "shortest_distances_of_other_pairs_Å": {"Mg–Mg": 3.12, "Sr–Mg": 3.27, "Sr–Sr": 3.88}, "lowest_mixture_of_other_formulas": [{"formula": "Sr3P2", "space_group": "I-42d", "share_of_atoms": 0.5, "formation_energy_eV_per_atom": -1.271, "structure_is_from": "the Materials Project"}, {"formula": "SrMg2P2", "space_group": "P-3m1", "share_of_atoms": 0.5, "formation_energy_eV_per_atom": -1.156, "structure_is_by_analogy": true}], "energy_above_that_mixture_meV_per_atom": -1}, "notes_on_the_results": {"notes": ["Through its 5 P, Sr shares edges with 7 Sr and 2 Mg, and corners with 6 Sr (Sr–P–Sr 89 to 174°) and 6 Mg. Through its 4 P, Mg shares edges with 4 Sr and 2 Mg, and corners with 12 Sr.", "The formation energy is relative to fcc Sr (ferromagnetic in r²SCAN+rVV10, unlike the real metal; the moments lower that metal by about 8 meV per Sr atom), hcp Mg and black P (measured enthalpies usually start from red P or else from white P, which lies higher).", "The crystal lies 25 meV per atom above another structure of this formula, one from OQMD in space group Cmc2_1. That structure has a formation energy of −1.240 eV per atom and 26.6 Å³ per atom, and is listed with 10 atoms in its primitive cell. On its own mesh of k-points, that structure's gap is 1.6 eV in r²SCAN+rVV10.", "No moments survive from a start with parallel spins.", "The band gap is direct, at the zone-boundary point k = (0, 1, 0). Here k is in the reciprocal axes of the conventional cell."]}, "run_times": {"relaxation_and_ground_state": ["The learned potential PET-MAD, first guess at the structure, which DFT may not use (10 atoms): 22 s on 4 vCPUs (Intel Xeon).", "r²SCAN+rVV10 single point, 2 runs (10 atoms): 11 s (32 k-points, spin-polarised) and 13 s (147 k-points) on 4 vCPUs (AMD EPYC).", "r²SCAN+rVV10 relaxation (10 atoms, 32 k-points, 5 steps): 12 s on 4 vCPUs (AMD EPYC).", "r²SCAN+rVV10 single point with band energies (10 atoms, 32 k-points, bands at 66 k-points): 7 s on 16 vCPUs (AMD EPYC).", "r²SCAN+rVV10 single point with band energies (10 atoms, 32 k-points, bands at 10 k-points): 8 s on 4 vCPUs (AMD EPYC).", "Together these used 6.3 vCPU-minutes."]}}